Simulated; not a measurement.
{"formula": "Co6Al5Ge", "space_group": "Cmmm", "property": "vacancy", "of": {"defect": "Co vacancy", "charge": 0}, "method": {"name": "r²SCAN supercell, relaxed in a fixed cell", "program": "dft", "known_error": "In 25 pure metals the vacancy's energy was 0.3 eV from the measured one on average and up to 1.1 eV off; no alloy or metallic compound was checked, and of magnetic compounds only two oxides, whose O vacancies were 0.3 and 0.9 eV too high."}, "notes": ["An element's sites are numbered in the order in which the structure lists them.", "The remaining notes are on the crystal's structure and ground state.", "r²SCAN puts the magnetic metals Cr, Fe and Co too low in energy beside many of their compounds, so one that has been made can seem unstable, most of all where that element is among its competing phases.", "r²SCAN can give a metal moments that are too large, or that the real one lacks, and can choose the wrong order."], "caution": "The crystal's structure or ground state is in some doubt; see the notes after the results.", "values": {"formation_energy_with_its_atom_put_in_its_element_eV": null, "element_as": null, "change_of_net_moment_muB": null}, "structure": {"cell": {"a": 3.999, "b": 12, "c": 5.723}, "sites": [["Co", "4k", 0, 0, 0.2547], ["Co", "8n", 0, 0.3354, 0.2516], ["Al", "2b", 0.5, 0, 0], ["Al", "4i", 0, 0.1671, 0], ["Al", "4j", 0, 0.1699, 0.5], ["Ge", "2c", 0.5, 0, 0.5]], "relaxed_in": "r²SCAN", "starting_structure": "a calculated one from the Alexandria database"}, "ground_state": {"method": "r²SCAN", "program": "dft", "energy_above_hull_meV_per_atom": 9, "magnetic_order": "antiferromagnetic"}, "notes_on_the_results": {"notes": ["Its energy isn't settled. It changes the moments of atoms over 5.6 Å away by up to 0.4 μB, so the supercell has left the crystal's magnetic state. In a supercell of 96 atoms that repeats every 10.3 Å, the calculation gave 0.95 eV for the vacancy on Co1, against ferromagnetic fcc Co (space group Fm-3m, lower in r²SCAN than its usual form). The cell's net moment changed by 1.73 μB. A lone vacancy's energy in this crystal may be very different, so nothing here counts as a value. A learned potential (PET-OMat) gave DFT its first guess.", "The remaining notes are on the crystal's structure and ground state.", "In its magnetic order, a distortion strains the crystal by up to 1.3%, which is averaged out in the structure that is given."]}, "run_times": {"this_property": ["The learned potential PET-OMat, relaxations of a supercell with a vacancy (95 atoms, 2 defect positions): 39 s on 16 vCPUs (AMD EPYC).", "r²SCAN relaxation in a fixed cell, 3 runs (18 k-points, spin-polarised, 4 steps): from 3.7 min to 7.3 min (both of those: 95 atoms) on 16 vCPUs (Intel Xeon), summing to 15 min.", "r²SCAN single point, 5 runs (spin-polarised): from 11 s (24 atoms, 72 k-points) to 18 min (95 atoms, 144 k-points) on 16 vCPUs, summing to 27 min.", "r²SCAN single point (95 atoms, 144 k-points, spin-polarised): 5.9 min on 32 vCPUs (AMD EPYC).", "Together these used 15 vCPU-hours.", "Its runs, timed or not, include those on the perfect crystal, but not any shared ones behind its element's energy."]}}